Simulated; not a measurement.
{"material": "monolayer WS₂ on RuO₂(110)", "family": "contacts to monolayer semiconductors", "design": {"channel": "WS2", "contact": "RuO2", "face": null}, "system": "monolayer WS₂ on RuO₂(110)", "channel": "WS₂", "contact": "RuO₂", "contact_structure": "rutile", "contact_face": "(110)", "method": "One unstrained sheet on a slab of the contact, relaxed in r²SCAN+rVV10 by our DFT code, with 0.1 eV of Gaussian smearing, from a structure that the learned potential PET-MAD had chosen and relaxed. The free sheet's HSE06 band edges, with spin–orbit shifts from r²SCAN in VASP, are placed by the electrostatic potential at the sheet's innermost atoms. The values are the cells' weighted mean.", "check_against_measurements": {"summary": "Against published spectra of 18 monolayers on clean conductors (such as those of Bruix et al.), hole barriers were 0.20 eV off (root mean square, and 0.64 at worst), and the change from one channel to another 0.13 eV off, while three monolayer transistors' electron barriers (Xing et al. and Liu et al.) were 0.16 to 0.63 eV under the calculated ones. The change from one contact to another is much less sure: in those spectra it was 0.23 eV off, no better than predicting no change (0.20), and in devices, mostly of thicker flakes that were calculated as one sheet, it was 0.34 eV off against 0.42, a gain that rests on one laboratory's series, with only 5 of 14 large calculated changes measured at half their size or more. One more measured contact gave no result, as its relaxation didn't settle. A later comparison, with one spectrum each of MoSSe, WSSe, PtTe₂, phosphorene, arsenene and PbI₂ (such as that of Sakano et al.), was worse: their hole barriers were 0.38 eV off (0.73 for phosphorene), and a change of channel 0.41 eV, against 0.73 for predicting none. Beyond those, only the dichalcogenides of Mo and W, PtSe₂, InSe and GaSe were compared. The other properties, the metallic compounds and most of the other contacts weren't.", "properties": {"electron barrier": {"bar": "missed, with an error of 0.23 eV in a change of contact in spectra, against 0.20 for predicting no change, though it met the bar in devices and, over all the spectra, for a change of channel", "least_change_taken_as_resolved": "0.45 eV"}, "hole barrier": {"bar": "missed, with an error of 0.23 eV in a change of contact in spectra, against 0.20 for predicting no change, though it met the bar in devices and, over all the spectra, for a change of channel", "least_change_taken_as_resolved": "0.45 eV"}}, "failed": {"a barrier's change between two contacts, against spectra": "an error in a change of 0.23 eV, against a bar of 0.40 and 0.20 for predicting no change, though it beat that against devices"}}, "limits": "This is an ideal, clean and static contact to an undoped sheet, unlike a metal that is evaporated straight onto one. The free sheet's edges are moved rigidly, which leaves out the contact's screening of the gap and the mixing of their states. Barriers read from transistors can be far lower. Only pure Fe, Co and Ni have spin, and no charge density wave is looked for. The sheet can shift one thin slab's work function by up to about 0.3 eV.", "definitions": "The electron barrier is the sheet's conduction edge less the Fermi level, and the hole barrier the Fermi level less its valence edge. The spacing is between the two facing planes of atoms. The work of separation parts the two without letting either relax.", "free_sheet": {"structure": "2H", "lattice_A": [3.17, 3.17], "ionisation_energy_eV": 5.89, "electron_affinity_eV": 3.823}, "values": {"electron_barrier_eV": 1.494, "hole_barrier_eV": 0.572, "work_function_of_slab_underside_eV": 5.51, "vacuum_level_change_on_adding_sheet_eV": -0.186, "rigid_work_of_separation_J_per_m2": 0.429, "spacing_between_outer_planes_A": 2.375}, "cells": [{"contact_thickness": "9 planes", "contact_strains": [0.0378, -0.0381], "area_A2": 78.3, "weight": 0.5, "values": {"electron_barrier_eV": 1.498, "hole_barrier_eV": 0.569, "work_function_of_slab_underside_eV": 5.507, "vacuum_level_change_on_adding_sheet_eV": -0.18, "rigid_work_of_separation_J_per_m2": 0.429, "spacing_between_outer_planes_A": 2.369}, "largest_force_eV_per_A": 0.015, "structure_from_learned_potential": {"cell_A": [[3.17, 0.0, 0.0], [-1.585, 24.704, 0.0], [0.0, 0.0, 28.111]], "symbols": ["W", "S", "S", "W", "S", "S", "W", "S", "S", "W", "S", "S", "W", "S", "S", "W", "S", "S", "W", "S", "S", "W", "S", "S", "W", "S", "S", "O", "O", "O", "O", "O", "O", "O", "O", "O", "O", "O", "O", "Ru", "Ru", "Ru", "Ru", "Ru", "Ru", "Ru", "Ru", "O", "O", "O", "O", "O", "O", "O", "O", "O", "O", "O", "O", "O", "O", "O", "O", "Ru", "Ru", "Ru", "Ru", "Ru", "Ru", "Ru", "Ru", "O", "O", "O", "O", "O", "O", "O", "O", "O", "O", "O", "O", "O", "O", "O", "O", "Ru", "Ru", "Ru", "Ru", "Ru", "Ru", "Ru", "Ru", "O", "O", "O", "O"], "positions_A": [[0.857, 16.003, 19.512], [0.854, 17.819, 21.105], [0.848, 17.851, 18.0], [2.439, 18.747, 19.554], [2.454, 20.578, 21.111], [2.453, 20.572, 17.984], [0.873, 21.491, 19.546], [0.893, 23.344, 21.086], [0.891, 23.299, 17.969], [2.485, 24.232, 19.51], [2.507, 26.093, 21.038], [2.516, 26.045, 17.933], [0.929, 26.986, 19.464], [0.934, 28.844, 20.979], [0.939, 28.786, 17.855], [2.521, 29.729, 19.405], [2.517, 31.565, 20.968], [2.527, 31.568, 17.874], [0.931, 32.484, 19.411], [0.91, 34.307, 20.962], [0.912, 34.313, 17.826], [2.488, 35.221, 19.405], [2.466, 37.022, 21.013], [2.464, 37.088, 17.922], [0.875, 37.975, 19.477], [0.862, 39.773, 21.062], [0.859, 39.818, 17.922], [-1.175, 18.543, 15.549], [-0.784, 12.335, 15.547], [-0.414, 6.162, 15.551], [-0.009, 0.012, 15.553], [0.58, 16.596, 14.479], [0.96, 10.422, 14.454], [1.347, 4.249, 14.454], [0.175, 22.774, 14.483], [0.232, 20.456, 14.458], [0.632, 14.273, 14.463], [1.009, 8.103, 14.476], [1.402, 1.934, 14.475], [0.404, 18.527, 14.465], [0.796, 12.346, 14.455], [1.178, 6.173, 14.46], [1.579, 0.002, 14.471], [-0.977, 15.434, 14.353], [-0.6, 9.265, 14.355], [-0.212, 3.093, 14.347], [-1.379, 21.613, 14.345], [-1.189, 18.528, 13.188], [-0.792, 12.352, 13.188], [-0.396, 6.176, 13.188], [0.0, 0.0, 13.188], [-1.387, 21.616, 12.47], [-0.99, 15.44, 12.47], [-0.594, 9.264, 12.47], [-0.198, 3.088, 12.47], [0.319, 19.73, 11.254], [0.715, 13.554, 11.254], [1.112, 7.378, 11.254], [1.508, 1.202, 11.254], [0.077, 23.502, 11.254], [0.473, 17.326, 11.254], [0.87, 11.15, 11.254], [1.266, 4.974, 11.254], [0.198, 21.616, 11.254], [0.594, 15.44, 11.254], [0.99, 9.264, 11.254], [1.387, 3.088, 11.254], [-1.189, 18.528, 11.254], [-0.792, 12.352, 11.254], [-0.396, 6.176, 11.254], [0.0, 0.0, 11.254], [-1.387, 21.616, 10.014], [-0.99, 15.44, 10.014], [-0.594, 9.264, 10.014], [-0.198, 3.088, 10.014], [0.0, 0.0, 9.344], [-1.189, 18.528, 9.344], [-0.792, 12.352, 9.344], [-0.396, 6.176, 9.344], [0.121, 22.818, 8.028], [0.517, 16.642, 8.028], [0.913, 10.466, 8.028], [1.31, 4.29, 8.028], [1.464, 1.886, 8.028], [0.275, 20.414, 8.028], [0.671, 14.238, 8.028], [1.068, 8.062, 8.028], [1.585, 0.0, 8.099], [0.396, 18.528, 8.099], [0.792, 12.352, 8.099], [1.189, 6.176, 8.099], [-1.387, 21.616, 8.099], [-0.99, 15.44, 8.099], [-0.594, 9.264, 8.099], [-0.198, 3.088, 8.099], [0.0, 0.0, 7.0], [-1.189, 18.528, 7.0], [-0.792, 12.352, 7.0], [-0.396, 6.176, 7.0]]}, "structure_after_dft": {"cell_A": [[3.17, 0.0, 0.0], [-1.585, 24.704, 0.0], [0.0, 0.0, 28.111]], "symbols": ["W", "S", "S", "W", "S", "S", "W", "S", "S", "W", "S", "S", "W", "S", "S", "W", "S", "S", "W", "S", "S", "W", "S", "S", "W", "S", "S", "O", "O", "O", "O", "O", "O", "O", "O", "O", "O", "O", "O", "Ru", "Ru", "Ru", "Ru", "Ru", "Ru", "Ru", "Ru", "O", "O", "O", "O", "O", "O", "O", "O", "O", "O", "O", "O", "O", "O", "O", "O", "Ru", "Ru", "Ru", "Ru", "Ru", "Ru", "Ru", "Ru", "O", "O", "O", "O", "O", "O", "O", "O", "O", "O", "O", "O", "O", "O", "O", "O", "Ru", "Ru", "Ru", "Ru", "Ru", "Ru", "Ru", "Ru", "O", "O", "O", "O"], "positions_A": [[0.845, 15.998, 19.481], [0.84, 17.811, 21.073], [0.833, 17.838, 17.959], [2.424, 18.739, 19.515], [2.437, 20.572, 21.076], [2.435, 20.57, 17.944], [0.856, 21.484, 19.512], [0.874, 23.331, 21.054], [0.872, 23.29, 17.932], [2.463, 24.23, 19.479], [2.484, 26.076, 21.027], [2.488, 26.05, 17.908], [0.904, 26.976, 19.454], [0.91, 28.831, 20.976], [0.914, 28.777, 17.844], [2.496, 29.724, 19.4], [2.496, 31.551, 20.975], [2.502, 31.565, 17.867], [0.91, 32.47, 19.414], [0.891, 34.302, 20.96], [0.893, 34.298, 17.819], [2.47, 35.217, 19.401], [2.452, 37.016, 21.011], [2.45, 37.078, 17.906], [0.862, 37.96, 19.464], [0.849, 39.776, 21.036], [0.846, 39.802, 17.893], [-1.17, 18.556, 15.527], [-0.785, 12.341, 15.525], [-0.413, 6.165, 15.53], [-0.007, 0.025, 15.531], [0.585, 16.605, 14.452], [0.957, 10.432, 14.432], [1.346, 4.259, 14.427], [0.182, 22.784, 14.447], [0.242, 20.448, 14.426], [0.636, 14.268, 14.433], [1.009, 8.097, 14.446], [1.406, 1.925, 14.438], [0.409, 18.526, 14.46], [0.798, 12.349, 14.452], [1.178, 6.176, 14.456], [1.58, 0.001, 14.463], [-0.974, 15.435, 14.346], [-0.602, 9.267, 14.347], [-0.21, 3.093, 14.337], [-1.372, 21.614, 14.336], [-1.189, 18.528, 13.181], [-0.792, 12.352, 13.181], [-0.396, 6.176, 13.181], [0.0, 0.0, 13.181], [-1.387, 21.616, 12.466], [-0.99, 15.44, 12.466], [-0.594, 9.264, 12.466], [-0.198, 3.088, 12.466], [0.319, 19.73, 11.26], [0.715, 13.554, 11.26], [1.112, 7.378, 11.26], [1.508, 1.202, 11.26], [0.077, 23.502, 11.26], [0.473, 17.326, 11.26], [0.87, 11.15, 11.26], [1.266, 4.974, 11.26], [0.198, 21.616, 11.259], [0.594, 15.44, 11.259], [0.99, 9.264, 11.259], [1.387, 3.088, 11.259], [-1.189, 18.528, 11.259], [-0.792, 12.352, 11.259], [-0.396, 6.176, 11.259], [0.0, 0.0, 11.259], [-1.387, 21.616, 10.024], [-0.99, 15.44, 10.024], [-0.594, 9.264, 10.024], [-0.198, 3.088, 10.024], [0.0, 0.0, 9.367], [-1.189, 18.528, 9.367], [-0.792, 12.352, 9.367], [-0.396, 6.176, 9.367], [0.121, 22.818, 8.055], [0.517, 16.642, 8.055], [0.913, 10.466, 8.055], [1.31, 4.29, 8.055], [1.464, 1.886, 8.055], [0.275, 20.414, 8.055], [0.671, 14.238, 8.055], [1.068, 8.062, 8.055], [1.585, 0.0, 8.119], [0.396, 18.528, 8.119], [0.792, 12.352, 8.119], [1.189, 6.176, 8.119], [-1.387, 21.616, 8.119], [-0.99, 15.44, 8.119], [-0.594, 9.264, 8.119], [-0.198, 3.088, 8.119], [0.0, 0.0, 7.034], [-1.189, 18.528, 7.034], [-0.792, 12.352, 7.034], [-0.396, 6.176, 7.034]]}}, {"contact_thickness": "12 planes", "contact_strains": [0.0378, -0.0381], "area_A2": 78.3, "weight": 0.5, "values": {"electron_barrier_eV": 1.49, "hole_barrier_eV": 0.576, "work_function_of_slab_underside_eV": 5.513, "vacuum_level_change_on_adding_sheet_eV": -0.192, "rigid_work_of_separation_J_per_m2": 0.429, "spacing_between_outer_planes_A": 2.381}, "largest_force_eV_per_A": 0.013, "structure_from_learned_potential": {"cell_A": [[3.17, 0.0, 0.0], [-1.585, 24.704, 0.0], [0.0, 0.0, 31.259]], "symbols": ["W", "S", "S", "W", "S", "S", "W", "S", "S", "W", "S", "S", "W", "S", "S", "W", "S", "S", "W", "S", "S", "W", "S", "S", "W", "S", "S", "O", "O", "O", "O", "O", "O", "O", "O", "O", "O", "O", "O", "Ru", "Ru", "Ru", "Ru", "Ru", "Ru", "Ru", "Ru", "O", "O", "O", "O", "O", "O", "O", "O", "O", "O", "O", "O", "O", "O", "O", "O", "Ru", "Ru", "Ru", "Ru", "Ru", "Ru", "Ru", "Ru", "O", "O", "O", "O", "O", "O", "O", "O", "O", "O", "O", "O", "O", "O", "O", "O", "Ru", "Ru", "Ru", "Ru", "Ru", "Ru", "Ru", "Ru", "O", "O", "O", "O", "O", "O", "O", "O", "O", "O", "O", "O", "O", "O", "O", "O", "Ru", "Ru", "Ru", "Ru", "Ru", "Ru", "Ru", "Ru", "O", "O", "O", "O"], "positions_A": [[0.855, 16.006, 22.658], [0.852, 17.82, 24.251], [0.845, 17.853, 21.147], [2.436, 18.751, 22.701], [2.452, 20.58, 24.259], [2.451, 20.575, 21.13], [0.871, 21.493, 22.695], [0.892, 23.346, 24.234], [0.889, 23.302, 21.118], [2.483, 24.234, 22.659], [2.505, 26.096, 24.187], [2.514, 26.047, 21.082], [0.927, 26.989, 22.614], [0.932, 28.847, 24.128], [0.938, 28.788, 21.004], [2.519, 29.732, 22.553], [2.516, 31.568, 24.116], [2.526, 31.57, 21.022], [0.93, 32.487, 22.558], [0.908, 34.31, 24.109], [0.91, 34.316, 20.974], [2.486, 35.224, 22.552], [2.464, 37.025, 24.16], [2.462, 37.091, 21.068], [0.873, 37.977, 22.623], [0.86, 39.777, 24.207], [0.857, 39.822, 21.069], [-1.174, 18.543, 18.697], [-0.784, 12.335, 18.695], [-0.414, 6.162, 18.699], [-0.009, 0.013, 18.701], [0.58, 16.596, 17.629], [0.96, 10.423, 17.605], [1.347, 4.25, 17.604], [0.176, 22.774, 17.633], [0.233, 20.456, 17.609], [0.632, 14.274, 17.614], [1.009, 8.103, 17.627], [1.402, 1.934, 17.626], [0.405, 18.528, 17.614], [0.797, 12.346, 17.603], [1.178, 6.173, 17.608], [1.58, 0.002, 17.619], [-0.977, 15.435, 17.503], [-0.6, 9.266, 17.506], [-0.212, 3.093, 17.498], [-1.379, 21.614, 17.496], [-1.189, 18.528, 16.335], [-0.792, 12.352, 16.335], [-0.396, 6.176, 16.335], [0.0, 0.0, 16.335], [-1.387, 21.616, 15.622], [-0.99, 15.44, 15.622], [-0.594, 9.264, 15.622], [-0.198, 3.088, 15.622], [0.319, 19.73, 14.403], [0.715, 13.554, 14.403], [1.112, 7.378, 14.403], [1.508, 1.202, 14.403], [0.077, 23.502, 14.403], [0.473, 17.326, 14.403], [0.87, 11.15, 14.403], [1.266, 4.974, 14.403], [0.198, 21.616, 14.409], [0.594, 15.44, 14.409], [0.99, 9.264, 14.409], [1.387, 3.088, 14.409], [-1.189, 18.528, 14.409], [-0.792, 12.352, 14.409], [-0.396, 6.176, 14.409], [0.0, 0.0, 14.409], [-1.387, 21.616, 13.194], [-0.99, 15.44, 13.194], [-0.594, 9.264, 13.194], [-0.198, 3.088, 13.194], [0.0, 0.0, 12.466], [-1.189, 18.528, 12.466], [-0.792, 12.352, 12.466], [-0.396, 6.176, 12.466], [0.121, 22.818, 11.256], [0.517, 16.642, 11.256], [0.913, 10.466, 11.256], [1.31, 4.29, 11.256], [1.464, 1.886, 11.256], [0.275, 20.414, 11.256], [0.671, 14.238, 11.256], [1.068, 8.062, 11.256], [1.585, 0.0, 11.249], [0.396, 18.528, 11.249], [0.792, 12.352, 11.249], [1.189, 6.176, 11.249], [-1.387, 21.616, 11.249], [-0.99, 15.44, 11.249], [-0.594, 9.264, 11.249], [-0.198, 3.088, 11.249], [0.0, 0.0, 10.014], [-1.189, 18.528, 10.014], [-0.792, 12.352, 10.014], [-0.396, 6.176, 10.014], [-0.198, 3.088, 9.344], [-1.387, 21.616, 9.344], [-0.99, 15.44, 9.344], [-0.594, 9.264, 9.344], [1.508, 1.202, 8.028], [0.319, 19.73, 8.028], [0.715, 13.554, 8.028], [1.112, 7.378, 8.028], [1.266, 4.974, 8.028], [0.077, 23.502, 8.028], [0.473, 17.326, 8.028], [0.87, 11.15, 8.028], [1.387, 3.088, 8.1], [0.198, 21.616, 8.1], [0.594, 15.44, 8.1], [0.99, 9.264, 8.1], [0.0, 0.0, 8.1], [-1.189, 18.528, 8.1], [-0.792, 12.352, 8.1], [-0.396, 6.176, 8.1], [-0.198, 3.088, 7.0], [-1.387, 21.616, 7.0], [-0.99, 15.44, 7.0], [-0.594, 9.264, 7.0]]}, "structure_after_dft": {"cell_A": [[3.17, 0.0, 0.0], [-1.585, 24.704, 0.0], [0.0, 0.0, 31.259]], "symbols": ["W", "S", "S", "W", "S", "S", "W", "S", "S", "W", "S", "S", "W", "S", "S", "W", "S", "S", "W", "S", "S", "W", "S", "S", "W", "S", "S", "O", "O", "O", "O", "O", "O", "O", "O", "O", "O", "O", "O", "Ru", "Ru", "Ru", "Ru", "Ru", "Ru", "Ru", "Ru", "O", "O", "O", "O", "O", "O", "O", "O", "O", "O", "O", "O", "O", "O", "O", "O", "Ru", "Ru", "Ru", "Ru", "Ru", "Ru", "Ru", "Ru", "O", "O", "O", "O", "O", "O", "O", "O", "O", "O", "O", "O", "O", "O", "O", "O", "Ru", "Ru", "Ru", "Ru", "Ru", "Ru", "Ru", "Ru", "O", "O", "O", "O", "O", "O", "O", "O", "O", "O", "O", "O", "O", "O", "O", "O", "Ru", "Ru", "Ru", "Ru", "Ru", "Ru", "Ru", "Ru", "O", "O", "O", "O"], "positions_A": [[0.861, 16.009, 22.647], [0.856, 17.822, 24.239], [0.849, 17.848, 21.124], [2.439, 18.749, 22.681], [2.451, 20.585, 24.24], [2.449, 20.579, 21.108], [0.869, 21.495, 22.675], [0.885, 23.344, 24.213], [0.884, 23.297, 21.091], [2.474, 24.239, 22.636], [2.493, 26.089, 24.181], [2.497, 26.057, 21.06], [0.913, 26.985, 22.606], [0.919, 28.841, 24.126], [0.923, 28.785, 20.994], [2.505, 29.733, 22.55], [2.504, 31.559, 24.125], [2.51, 31.575, 21.016], [0.918, 32.479, 22.565], [0.901, 34.308, 24.115], [0.902, 34.309, 20.974], [2.481, 35.226, 22.557], [2.464, 37.022, 24.17], [2.462, 37.09, 21.064], [0.875, 37.969, 22.625], [0.864, 39.784, 24.2], [0.861, 39.814, 21.059], [-1.168, 18.559, 18.673], [-0.784, 12.342, 18.67], [-0.413, 6.168, 18.675], [-0.007, 0.028, 18.676], [0.584, 16.606, 17.602], [0.957, 10.432, 17.582], [1.345, 4.259, 17.577], [0.183, 22.785, 17.596], [0.245, 20.45, 17.576], [0.637, 14.27, 17.583], [1.01, 8.098, 17.595], [1.407, 1.927, 17.587], [0.41, 18.527, 17.607], [0.798, 12.35, 17.599], [1.178, 6.177, 17.602], [1.581, 0.002, 17.61], [-0.973, 15.436, 17.491], [-0.602, 9.268, 17.493], [-0.21, 3.094, 17.483], [-1.37, 21.615, 17.482], [-1.189, 18.528, 16.327], [-0.792, 12.352, 16.327], [-0.396, 6.176, 16.327], [0.0, 0.0, 16.327], [-1.387, 21.616, 15.614], [-0.99, 15.44, 15.614], [-0.594, 9.264, 15.614], [-0.198, 3.088, 15.614], [0.319, 19.73, 14.411], [0.715, 13.554, 14.411], [1.112, 7.378, 14.411], [1.508, 1.202, 14.411], [0.077, 23.502, 14.411], [0.473, 17.326, 14.411], [0.87, 11.15, 14.411], [1.266, 4.974, 14.411], [0.198, 21.616, 14.409], [0.594, 15.44, 14.409], [0.99, 9.264, 14.409], [1.387, 3.088, 14.409], [-1.189, 18.528, 14.409], [-0.792, 12.352, 14.409], [-0.396, 6.176, 14.409], [0.0, 0.0, 14.409], [-1.387, 21.616, 13.191], [-0.99, 15.44, 13.191], [-0.594, 9.264, 13.191], [-0.198, 3.088, 13.191], [0.0, 0.0, 12.475], [-1.189, 18.528, 12.475], [-0.792, 12.352, 12.475], [-0.396, 6.176, 12.475], [0.121, 22.818, 11.255], [0.517, 16.642, 11.255], [0.913, 10.466, 11.255], [1.31, 4.29, 11.255], [1.464, 1.886, 11.255], [0.275, 20.414, 11.255], [0.671, 14.238, 11.255], [1.068, 8.062, 11.255], [1.585, 0.0, 11.256], [0.396, 18.528, 11.256], [0.792, 12.352, 11.256], [1.189, 6.176, 11.256], [-1.387, 21.616, 11.256], [-0.99, 15.44, 11.256], [-0.594, 9.264, 11.256], [-0.198, 3.088, 11.256], [0.0, 0.0, 10.023], [-1.189, 18.528, 10.023], [-0.792, 12.352, 10.023], [-0.396, 6.176, 10.023], [-0.198, 3.088, 9.363], [-1.387, 21.616, 9.363], [-0.99, 15.44, 9.363], [-0.594, 9.264, 9.363], [1.508, 1.202, 8.051], [0.319, 19.73, 8.051], [0.715, 13.554, 8.051], [1.112, 7.378, 8.051], [1.266, 4.974, 8.051], [0.077, 23.502, 8.051], [0.473, 17.326, 8.051], [0.87, 11.15, 8.051], [1.387, 3.088, 8.119], [0.198, 21.616, 8.119], [0.594, 15.44, 8.119], [0.99, 9.264, 8.119], [0.0, 0.0, 8.119], [-1.189, 18.528, 8.119], [-0.792, 12.352, 8.119], [-0.396, 6.176, 8.119], [-0.198, 3.088, 7.034], [-1.387, 21.616, 7.034], [-0.99, 15.44, 7.034], [-0.594, 9.264, 7.034]]}}], "run_times": ["starting structure from the learned potential PET-MAD, 2 runs (99 to 123 atoms): 58 to 86 s each on 16 vCPUs (AMD EPYC).", "r²SCAN+rVV10 relaxation in our DFT code, 2 runs (99 to 123 atoms): 641 to 813 s each on 60 vCPUs (AMD EPYC).", "r²SCAN+rVV10 single point in our DFT code, 2 runs (99 to 123 atoms): 197 to 359 s each on 60 vCPUs (AMD EPYC).", "r²SCAN+rVV10 single points on the whole and its two parts in our DFT code, 2 runs (99 to 123 atoms): 206 to 282 s each on 60 vCPUs (AMD EPYC)."]}